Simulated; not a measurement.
{"formula": "V2N", "space_group": "P-31m", "property": "surface energy and work function", "of": {"face": "(0 0 0 1)", "termination": "half a plane of N, with 3 V at 1.15 Å beneath it as cut"}, "method": {"name": "r²SCAN on a slab", "program": "dft", "known_error": "In our r²SCAN tests, work functions were 0.2 eV too low on average and up to 0.7 (37 faces of 16 crystals), and five elements' mean surface energies within 21% of measurement; compounds' are untested."}, "notes": ["The surface stress is rough: in our test on one face of a metal, it went from 0.8 to 1.9 N/m with the mesh and the thickness.", "The cut leaves half of one plane on each side, and a face that ends in a whole plane can have very different values.", "The cut breaks 43.7 V–V (2.80 to 2.83 Å) and 29.2 V–N (1.98 Å) bonds per nm², for the two new faces together.", "The slab is bare and stoichiometric. A learned potential (PET-OMat) chose its cut and starting positions, from which r²SCAN relaxed it. A reconstruction may have been missed, and no other thickness was tried."], "structure": {"cell": {"a": 4.874, "c": 4.519}, "sites": [["V", "6k", 0.3371, 0, 0.2455], ["N", "1a", 0, 0, 0], ["N", "2d", "1/3", "2/3", 0.5]], "relaxed_in": "r²SCAN", "starting_structure": "a calculated one from the Materials Project", "slab": {"atoms": 27, "thickness_A": 13.6, "surface_cell": {"a": 4.87, "b": 4.87, "gamma": 120.0}}}, "values": {"surface_energy_J_per_m2": 3.28, "work_function_eV": 4.88, "tensile_surface_stress_averaged_over_directions_N_per_m": 0.0, "outer_atoms_move_out_from_slab_middle_A": {"N": -0.28}}, "ground_state": {"method": "r²SCAN", "program": "dft", "energy_above_hull_meV_per_atom": 0, "magnetic_order": "none"}, "notes_on_the_results": {"notes": ["Another cut of this face gives 3.46 J/m², as the mean of its two sides."]}, "run_times": {"this_property": ["The learned potential PET-OMat, first guess at the structure, which DFT may not use (9 atoms): 8 s on 4 vCPUs (Intel Xeon).", "The learned potential PET-OMat, screening and relaxations of candidate slabs, 3 runs (at most 112 atoms): from 68 s (1 face) to 4.1 min (12 faces) on 16 vCPUs (AMD EPYC), summing to 6.5 min.", "r²SCAN relaxation in a fixed cell, 4 runs (cell with vacuum): from 20 s to 85 s (both of those: 27 atoms, 64 k-points, 5 steps) on 16 vCPUs, summing to 3.1 min.", "r²SCAN relaxation in a fixed cell, 2 runs (cell with vacuum): 6 s (54 atoms, 32 k-points, 7 steps) and 7 s (90 atoms, 18 k-points, 6 steps) on one H100 GPU.", "r²SCAN single point, 3 runs: from 25 s (9 atoms, 2,160 k-points) to 3.2 min (45 atoms, 81 k-points, cell with vacuum) on 4 vCPUs, summing to 5.3 min.", "r²SCAN single point, 6 runs: from 29 s (27 atoms, 144 k-points, cell with vacuum) to 5.0 min (90 atoms, 45 k-points, cell with vacuum) on 16 vCPUs, summing to 9.6 min.", "r²SCAN single point (9 atoms, 2,511 k-points): 60 s on 4 vCPUs (Intel Xeon Platinum 8488C).", "r²SCAN single point (18 atoms, 1,395 k-points): 98 s on 16 vCPUs (AMD EPYC).", "Together these used 6.0 vCPU-hours and 13 s of an H100.", "These runs were for 6 cuts of its faces together."]}}